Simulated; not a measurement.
{"property": "how strain changes a hop's barrier", "host": "β-Si3N4", "formula": "Si3N4", "defect": "an interstitial B", "symbol": "B_i", "method": "Plane-wave PAW DFT, in a supercell of 168 sites with one k-point away from Γ, Gaussian smearing of 0.01 eV and no symmetry, at 0 K and without vibrations, dispersion or spin–orbit coupling. The starts are the lowest form and the highest saddle of the lowest path for long-range travel that a search with elastic bands had found in r²SCAN, without strain and with an older build. r²SCAN relaxed the atoms to 0.005 eV/Å without strain, and to 0.01 at each strain of the series. The saddle, to twice those forces, came from a minimum-mode search that tested its curvature and order once but not its ends, and was mostly followed by relaxations across that mode and our own Newton steps along it. HSE06 and PBEsol each moved the atoms again, without strain. Each method has its own lattice and elastic constants, and its cutoff's middle is 570 eV in r²SCAN, 510 eV in HSE06 and 510 eV in PBEsol. Each relaxed cell was searched for lower electronic states. A strained one starts from the unstrained structure and magnetic order, so another form may come lower under strain. Dipoles come from the stress less the perfect supercell's, averaged over the defect's own symmetry. Charged formation energies have Kumagai and Oba's correction, with r²SCAN's static permittivity and its slope in the strain. Their dipoles take the band edge's own slope, in place of the program's estimated offset. A barrier is a plain difference of energies.", "known_error": "This kind missed its check against measurements. The main methods missed five measured migration volumes, all small, by 93% of their mean size on average. Only one was in a host with a gap, germanium, where r²SCAN has the right sign but over twice the size. No saddle's anisotropy was checked. A migration volume can depend on the supercell's size, mostly in oxides and Ge. In r²SCAN a larger supercell changed 13 of 77 migration volumes by over 10% and 0.5 Å³, with a median of 19% among those. Ten of them were among the 32 in oxides, and two among the five in Ge.", "definitions": "Strain and stress are positive in tension. The conventional cell's a lies along x and its b in the plane of x and y, and tensors are listed as xx, yy, zz, yz, xz and xy. The elastic dipole is minus the formation energy's slope in the strain, with the atoms' chemical potentials fixed. The relaxation volume is that energy's slope in the pressure, where 1 Å³ is 6.24 meV/GPa. It's the crystal's change of volume at a fixed number of sites. An atom's listed neighbours are only its nearest, and may leave out bonds that are over about a tenth longer. A charged defect's values depend on where its electrons go, and have the Fermi level tied to the valence band's top unless they name the conduction band. Where a strain splits either edge, dipoles and slopes take its mean. The barrier is the saddle's energy over the lowest form's, which needn't lie beside it, and leaves out the defect's formation. The migration dipole is the saddle's less the mean over the lowest form's orientations, and a positive migration volume means that pressure raises the barrier. Under biaxial strain the crystal is a film on the named plane with a free face, and under uniaxial stress a bar along the named direction with free sides, both by linear elasticity. Slopes are for the printed orientation under each equivalent plane or direction. The series takes at each sign the one that lowers the energy most, as if the defect could turn, and does so for the form and the saddle separately, so it gives the easiest copy of this hop, which needn't be enough for long-range travel. The barrier's slopes hold only while a strain splits the lowest form's orientations by less than kT.", "notes": ["This charge needn't be the stable one at a given Fermi level.", "The series changes the barrier by more than the margin at which the search met another form. No such rival was strained, so at the larger strains this needn't be the barrier to travel.", "Without strain, one such path runs only along one line, or any equivalent one, and the search found none as low that spreads further."], "host_crystal": {"space_group": "P6_3/m", "a_b_c_Å": {"r²SCAN": [7.605, 7.605, 2.906], "HSE06": [7.598, 7.598, 2.903], "PBEsol": [7.624, 7.624, 2.91]}, "volume_per_atom_Å3": {"r²SCAN": 10.4, "HSE06": 10.36, "PBEsol": 10.46}, "bulk_modulus_GPa": {"r²SCAN": 254, "HSE06": 257, "PBEsol": 241}, "elastic_constants_in_r²SCAN_GPa": {"C11": 436, "C12": 197, "C13": 113, "C33": 569, "C44": 109, "C66": 120}, "band_gap_eV": {"r²SCAN": 4.99, "HSE06": 5.78, "PBEsol": 4.18}, "gap_under_pressure_meV_per_GPa": {"r²SCAN": 14.4, "HSE06": 13.8, "PBEsol": 13.3}}, "lowest_form": {"charge": 1, "net_spin_μB": 0, "structure_in_r²SCAN": {"point_group_within_0.1_Å": "m", "in_words": "One B lies between the sites, with 2 N at 1.55 Å, 1 N at 1.74 Å and 2 Si at 2.05 Å.", "nearest_atoms_Å": ["B 0.00 0.00 0.00", "N 0.56 -0.50 1.36", "N 0.56 -0.50 -1.36", "N -1.64 -0.58 0.00", "Si 0.75 1.38 -1.31", "Si 0.75 1.38 1.31"]}, "Bader_charges_and_volumes_in_r²SCAN": "B +0.77 e and 5.1 Å³; the perfect host's N -2.41 e and 15.9 Å³; the perfect host's Si +3.22 e and 3.1 Å³", "elastic_dipole_eV": {"r²SCAN": [6.3, 21.3, 3.5, 0.0, 0.0, -1.3], "HSE06": [5.8, 21.0, 3.7, 0.0, 0.0, -1.3], "PBEsol": [5.6, 19.9, 4.1, 0.0, 0.0, -1.2]}, "relaxation_volume_Å3": {"r²SCAN": 6.7, "HSE06": 6.5, "PBEsol": 6.7}, "relaxation_volume_with_the_Fermi_level_at_the_conduction_band_Å3": {"r²SCAN": 9.0, "HSE06": 8.7, "PBEsol": 8.8}}, "saddle": {"charge": 1, "net_spin_μB": 0, "structure_in_r²SCAN": {"point_group_within_0.1_Å": "1", "in_words": "One B has 1 N at 1.28 Å and 1 Si at 1.84 Å, and lies 0.60 Å from a site of N, which in the perfect crystal has 3 neighbours at a mean 1.73 Å. One N has 1 B at 1.28 Å and 2 Si at 1.75 Å, and lies 0.70 Å from a site of N, which in the perfect crystal has 3 neighbours at a mean 1.73 Å. The host's other largest moves are Si by 0.63 Å, N by 0.39 Å, Si by 0.35 Å and N by 0.34 Å.", "nearest_atoms_Å": ["N -0.09 -0.61 0.17", "B 0.09 0.61 -0.17", "Si -1.82 -0.86 0.12", "Si 1.56 -1.22 0.12", "Si 0.22 2.43 0.05", "N -1.68 -2.53 0.10", "N 0.99 2.67 -1.46"]}, "Bader_charges_and_volumes_in_r²SCAN": "B +0.63 e and 7.9 Å³; N -2.42 e and 13.8 Å³", "elastic_dipole_eV": {"r²SCAN": [16.9, 36.0, 8.8, -3.0, -0.6, 3.9], "HSE06": [16.9, 36.2, 8.9, -2.7, -0.6, 3.8], "PBEsol": [14.8, 33.3, 9.2, -1.7, -0.3, 4.0]}, "relaxation_volume_Å3": {"r²SCAN": 13.3, "HSE06": 13.2, "PBEsol": 13.0}, "relaxation_volume_with_the_Fermi_level_at_the_conduction_band_Å3": {"r²SCAN": 15.6, "HSE06": 15.4, "PBEsol": 15.1}}, "hop": {"largest_moves_between_its_ends": "B by (0.0, 0.0, 2.2) Å", "migration_dipole_eV": {"r²SCAN": [3.1, 22.2, 5.3, -3.0, -0.6, 3.9], "HSE06": [3.5, 22.8, 5.2, -2.7, -0.6, 3.8], "PBEsol": [2.1, 20.5, 5.1, -1.7, -0.3, 4.0]}, "migration_volume_Å3": {"r²SCAN": 6.5, "HSE06": 6.7, "PBEsol": 6.2}, "slopes_of_the_barrier": {"meV_per_%_of_biaxial_strain": {"(0 0 1)": {"r²SCAN": -232, "HSE06": -241, "PBEsol": -204}}, "meV_per_%_of_strain_under_uniaxial_stress": {"[1 0 0]": {"r²SCAN": 69, "HSE06": 68, "PBEsol": 74}, "[1 1 0]": {"r²SCAN": -183, "HSE06": -185, "PBEsol": -173}, "[0 1 0]": {"r²SCAN": -87, "HSE06": -92, "PBEsol": -75}}}, "classical_rates_with_an_assumed_prefactor_of_1e13_per_s": {"at_400_°C": {"log10_of_hops_per_s": {"r²SCAN": 6.4, "HSE06": 4.8, "PBEsol": 4.1}, "factor_at_1_GPa_of_pressure": {"r²SCAN": 0.49, "HSE06": 0.49, "PBEsol": 0.51}, "range_of_the_methods_in_decades": 2.3}, "at_1000_°C": {"log10_of_hops_per_s": {"r²SCAN": 9.5, "HSE06": 8.7, "PBEsol": 8.3}, "factor_at_1_GPa_of_pressure": {"r²SCAN": 0.69, "HSE06": 0.68, "PBEsol": 0.7}, "range_of_the_methods_in_decades": 1.2}}}, "agreement_of_the_methods": "Each of the defect's volumes and slopes has 3 methods. Of the 9 that aren't close to zero, they agree on every sign, and their range is a median 6% of the largest size.", "series_in_r²SCAN": {"hydrostatic_pressure": {"volume_change_%": [-1.5, 0.0, 1.5], "pressure_GPa": [3.93, 0.0, -3.69], "lowest_form": {"mean_distance_from_B_to_its_3_nearest_N_Å": [1.609, 1.615, 1.621]}, "saddle": {"mean_distance_from_B_to_its_1_nearest_N_Å": [1.275, 1.277, 1.28]}, "barrier_eV": [1.04, 0.884, 0.729]}, "biaxial_strain_on_(0 0 1)": {"strain_%": [-2.0, -1.0, 0.0, 1.0, 2.0], "stress_GPa": [-12.22, -6.0, 0.0, 5.76, 11.26], "volume_change_per_unit_strain": 1.6, "lowest_form": {"mean_distance_from_B_to_its_3_nearest_N_Å": [1.6, 1.607, 1.615, 1.624, 1.638]}, "saddle": {"mean_distance_from_B_to_its_1_nearest_N_Å": [1.278, 1.276, 1.277, 1.279, 1.281]}, "barrier_eV": [1.351, 1.117, 0.884, 0.655, 0.44]}, "uniaxial_stress_along_[1 0 0]_unless_another_is_named": {"strain_%": [-1.0, 0.0, 1.0], "stress_GPa": [-3.38, 0.0, 3.43], "volume_change_per_unit_strain": 0.46, "lowest_form": {"direction": ["[1 0 0]", null, "[0 1 0]"], "mean_distance_from_B_to_its_3_nearest_N_Å": [1.609, 1.615, 1.615]}, "saddle": {"direction": ["[1 0 0]", null, "[1 1 0]"], "mean_distance_from_B_to_its_1_nearest_N_Å": [1.278, 1.277, 1.279]}, "barrier_eV": [0.922, 0.884, 0.77]}}, "run_times": ["r²SCAN relaxation and search for lower states of the perfect supercell, in the DFT code (168 atoms): 95 s on 8 vCPUs (AMD EPYC).", "r²SCAN relaxation and search for lower states, in the DFT code (169 atoms): 166 s on 8 vCPUs (AMD EPYC).", "r²SCAN relaxations and searches for lower states under strain of the perfect supercell, in the DFT code, 5 runs (168 atoms): 158 to 314 s each on 8 vCPUs (AMD EPYC).", "r²SCAN relaxations and searches for lower states under strain, in the DFT code (169 atoms): 878 s on 8 vCPUs (AMD EPYC).", "r²SCAN saddle search and search for lower states, in the DFT code (169 atoms): 738 s on 8 vCPUs (AMD EPYC).", "r²SCAN saddle searches and searches for lower states under strain, in the DFT code (169 atoms): 919 s on 8 vCPUs (AMD EPYC).", "HSE06 relaxation and search for lower states of the perfect supercell, in the DFT code (168 atoms): 25 s on one H200.", "HSE06 relaxation and search for lower states, in the DFT code (169 atoms): 28 s on one H200.", "HSE06 saddle search and search for lower states, in the DFT code (169 atoms): 25 s on one H200.", "PBEsol relaxation and search for lower states of the perfect supercell, in the DFT code (168 atoms): 61 s on 8 vCPUs (AMD EPYC).", "PBEsol relaxation and search for lower states, in the DFT code (169 atoms): 76 s on 8 vCPUs (AMD EPYC).", "PBEsol saddle search and search for lower states, in the DFT code (169 atoms): 130 s on 8 vCPUs (AMD EPYC)."]}